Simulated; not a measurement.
{"formula": "GdB6", "space_group": "Pm-3m", "property": "relaxed structure and ground state", "method": {"name": "vdW-DF2", "program": "VASP 6.6.1", "in_general": "The crystal is relaxed with density functional theory in VASP, a plane-wave PAW code, using vdW-DF2, a nonlocal van der Waals functional, with spin. DFT starts from a learned potential's guess (PET-MAD or PET-OMat) where that lies near the starting structure, and from the starting structure too where the guess goes far. A few collinear magnetic orders are tried wherever a moment survives, and the relaxation keeps the starting symmetry unless such an order lowers it. All this is at 0 K, for perfectly ordered crystals, without zero-point energy, spin–orbit coupling or a Hubbard U. VASP gives the energies, forces and stresses, and our own optimiser moves the atoms and the cell, with the stress corrected for the finite cutoff."}, "caution": "Some of these results are doubtful; see the notes after them.", "values": {"volume_Å3_per_atom": 10.18, "density_g_per_cm3": 5.18, "formation_energy_eV_per_atom": -0.473, "band_gap_eV": 0.0, "magnetic_order": "antiferromagnetic", "net_spin_moment_μB_per_formula_unit": 0.0, "largest_atomic_spin_moment_μB": 6.72}, "structure": {"cell": {"a": 4.146}, "sites": [["Gd", "1a", 0, 0, 0], ["B", "6f", 0.1996, 0.5, 0.5]], "relaxed_in": "vdW-DF2", "starting_structure": "a measured one from the Crystallography Open Database", "before_relaxation": {"space_group": "Pm-3m", "cell": {"a": 4.112}, "sites": [["Gd", "1a", 0, 0, 0], ["B", "6f", 0.207, 0.5, 0.5]]}}, "measured": ["Measured at an unlisted temperature: a = 4.112 Å (Comptes Rendus Hebdomadaires des Seances de l'Academie des Sciences 234, 2621, 1952; COD 1009053). The relaxed volume is 2.5% larger. In the measured cell, the relaxed fractional coordinates put every atom within 0.03 Å of its measured place."], "notes_on_the_results": {"notes": ["Relaxed GdB₆: space group Pm-3m, 7 atoms in the primitive cell, 10.18 Å³ per atom, 5.18 g/cm³", "Neighbours: Gd has 24 B at 3.05 Å. B has 5 B (1 at 1.65 and 4 at 1.76 Å) and 4 Gd at 3.05 Å.", "Formation energy: −0.473 eV per atom, from hcp Gd (space group P6_3/mmc, antiferromagnetic in vdW-DF2, unlike the real metal) and α-rhombohedral B (space group R-3m).", "Magnetism: undecided, since the lowest states are too close to rank with confidence. One has a net moment of 6.7 μB per formula unit, and the results here are for another, which is antiferromagnetic, with no net moment. Spins are opposed in 2/3 of the Gd–Gd pairs at 4.15 Å and in 2/3 at 5.86 Å. The spins form alternating (110) layers, 2.9 Å apart. The moments within atomic spheres, whose radii are about 0.4 of each atom's shortest bond and so grow with it, are Gd ±6.72 μB.", "This is the lowest state found from four collinear starts. On the structure relaxed from parallel spins, rougher runs with fewer k-points give the states these energies in meV per Gd, by the share of Gd–Gd pairs that are opposed: this order (2/3 at 4.15 Å), −4.1; parallel, 0; all at 4.15 Å, +1.5; 1/3 at 4.15 Å, +10.2. With the full k-points, and relaxed only where that promised a gain, this state lies 4.5 meV per Gd below parallel spins. This order promised next to none, so its structure is the one to which the parallel start relaxed.", "Band gap (vdW-DF2): none, so it is a metal. The density of states at the Fermi level, averaged over about 0.1 eV, is 0.34 per eV per atom."]}, "run_times": {"this_calculation": ["VASP, vdW-DF2 single point, 9 runs (spin-polarised): from 28 s (7 atoms, 54 k-points, light settings) to 3.2 min (14 atoms, 432 k-points) on 16 vCPUs, summing to 12 min.", "The learned potential PET-OMat, finite-difference Hessian to precondition DFT's relaxation (7 atoms): 7 s on 4 vCPUs (AMD EPYC).", "VASP, vdW-DF2 relaxation (7 atoms, 256 k-points, spin-polarised, 3 steps): 72 s on 16 vCPUs (AMD EPYC).", "VASP, vdW-DF2 single point with band energies (14 atoms, 432 k-points, bands at 108 k-points, spin-polarised): 3.0 min on 16 vCPUs (AMD EPYC).", "Together these used 4.3 vCPU-hours."]}}